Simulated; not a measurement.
{"formula": "Ca2Zn2I", "space_group": "P6_3/mmc", "property": "optical response and colour of a metal", "method": {"name": "r²SCAN+rVV10", "program": "dft", "known_error": "In our tests on 21 metals, its reflectance near 633 nm missed the measured one by 4 percentage points in the median, but by 19 to 28 in copper, TiN and AuAl₂, and in an earlier test by 38 in VN."}, "notes": ["The spectrum is that of independent particles, without local fields or spin–orbit coupling. The free electrons' damping isn't calculated, but taken as 0.1 eV. The transitions between bands are smeared by 0.1 eV, and their lifetimes, which would smooth peaks and dips, are left out.", "A reflectance is a flat surface's at normal incidence, and the colour is that of its mirror reflection in daylight. They and ε are means over polarisations. The film is free-standing and has that mean ε, and the sunlight is AM1.5G. The sphere is far smaller than the wavelength, and a value for a range is a mean over photon energy.", "The lowest plasmon is taken as the first energy at which ε₁ rises through zero with an ε₂ under 2, or under 5 if that zero is sharp. The strongest peak of energy loss can lie far higher. Over 8 eV ε₁ often grazes zero, so the plasmon can be many eV wide, and another zero could have counted. Its energy hasn't been tested against measurement."], "structure": {"cell": {"a": 4.287, "c": 17.064}, "sites": [["Ca", "4e", 0, 0, 0.1123], ["Zn", "4f", "1/3", "2/3", 0.5022], ["I", "2c", "1/3", "2/3", 0.25]], "relaxed_in": "r²SCAN+rVV10", "starting_structure": "a guess, made by putting other elements into another crystal's structure, and relaxing or resizing it with learned potentials"}, "values": {"unscreened_plasma_energy_of_free_electrons_eV": 3.64, "least_unscreened_plasma_energy_over_polarisations_eV": 0.73, "polarisation_of_plasmon_and_onset": "across c", "lowest_plasmon_eV": 12.94, "interband_onset_eV": null, "reflectance_percent": {"450 nm": 40, "550 nm": 43, "633 nm": 54, "650 nm": 56}, "permittivity_at_633_nm": {"ε1": 0.85, "ε2": 6.2}, "interband_ε2": {"0.5 eV": 31, "0.75 eV": 7.9, "1 eV": 15, "1.25 eV": 12, "1.5 eV": 8.0, "2 eV": 6.2, "3 eV": 4.5, "5 eV": 3.4}, "colour_CIELAB": {"L*": 73, "a*": 7, "b*": 7, "C*": 10}, "sunlight_absorbed_by_an_opaque_piece_percent": 48, "daylight_through_a_10_nm_film_percent": 50, "width_of_hyperbolic_range_eV": 0.69, "absorption_of_a_small_sphere_in_water_um2_per_um3": {"400 to 700 nm": 40, "700 to 1350 nm": 6.9}, "mean_interband_ε2_from_800_to_2500_nm": 13}, "ground_state": {"method": "r²SCAN+rVV10", "program": "dft", "energy_above_hull_meV_per_atom": 0, "magnetic_order": "none"}, "notes_on_the_results": {"notes": ["The free electrons' plasma energy is 3.64 eV (4.4 across c and 0.7 along c). The plasmon is given for light polarised across c, where the crystal conducts best. That polarisation's ε₁ first rises through zero at 3.15 eV, but with an ε₂ of 2.4 that is too damped to count as a plasmon. With such a loss a zero counts only if its width is under a fifth of its energy, and this one's width is 1.39 eV. The lowest zero that is sharp, or has little loss, is the plasmon at 12.94 eV.", "Up to 8 eV, the mean ε₂ of the transitions between bands has local peaks of 15 at 1.1 eV, 8.6 at 2.4 eV, 5.0 at 4.6 eV and 4.9 at 6.6 eV. For light polarised across c, the ε₂ of the transitions between bands is already over 1 at 0.3 eV, the lowest energy that is looked at, so no onset is given. A clear window, in which it stays under 1 just above the plasmon, is looked for only where the plasmon lies under 5 eV.", "At 633 nm, by axis, ε is −5.2 + 4.5i across c and 13 + 9.7i along c. Depending on the polarisation, it reflects 62% across c and 38% along c, a contrast of 24 points.", "Between 0.5 and 5 eV, a small sphere of it in water absorbs with its most prominent peak at 2.89 eV, where its cross-section for each volume is 52 μm² per μm³ and ε is −1.2 + 3.1i for the polarisation that absorbs most. The sphere's plasmon needs ε₁ near −3.5 and a small ε₂.", "From 1.40 eV to 2.09 eV the crystal is hyperbolic: ε₁ is negative for one polarisation and positive for another, and in both larger in size than ε₂. The loss matters least at 1.72 eV, where ε is −8.7 + 6.1i across c and 12 + 6.4i along c. Its lower end is set by the negative ε₁, and just beyond it ε is −13 + 13i across c. Its upper end is set by the positive ε₁, and just beyond it ε is 11 + 12i along c."]}, "run_times": {"this_property": ["r²SCAN+rVV10 single point with independent-particle optics (10 atoms, 300 k-points, 157 bands, k·p interpolation between the k-points): 49 s on 4 vCPUs (AMD EPYC)."]}}